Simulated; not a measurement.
{"formula": "C16H17ClN2O3", "space_group": "P-1", "property": "electric field gradients and quadrupole couplings", "method": {"name": "r²SCAN+rVV10", "program": "dft", "known_error": "In our tests on 74 crystals, 83 quadrupole couplings of various elements lay typically 10% from the measured ones, and within 25% four times in five, though small ones can be far off."}, "notes": ["The gradients are for atoms at rest. Vzz is the tensor's principal value of largest size. A coupling is the size of eQVzz/h, for the isotope's tabulated quadrupole moment Q (Stone, IAEA, INDC(NDS)-0833, 2021). A site's number counts its element's sites in the structure's order.", "Our tests had no ²H, and no ¹⁴N in a molecule. Where water or a CH₃, NH₃ or NH₄ group turns, a measured coupling is an average, and can be far smaller.", "The remaining notes are on the crystal's structure and ground state.", "In a crystal of molecules, the gap in r²SCAN+rVV10 was typically 35 to 45% narrower than by G₀W₀ in our tests."], "caution": "Some of these results are doubtful; see the notes after them.", "structure": {"cell": {"a": 7.117, "b": 8.1, "c": 12.804, "alpha": 87.96, "beta": 80.44, "gamma": 76.37}, "sites": [["C", "2i", 0.0243, 0.2381, 0.4732], ["C", "2i", 0.0302, 0.6164, 0.3574], ["C", "2i", 0.0485, 0.4575, 0.7251], ["C", "2i", 0.0724, 0.0821, 0.3083], ["C", "2i", 0.0962, 0.3056, 0.5541], ["C", "2i", 0.179, 0.7516, 0.5133], ["C", "2i", 0.2317, 0.6032, 0.3463], ["C", "2i", 0.2729, 0.1632, 0.0216], ["C", "2i", 0.3032, 0.6716, 0.4253], ["C", "2i", 0.314, 0.1576, 0.9117], ["C", "2i", 0.3219, 0.6544, 0.9139], ["C", "2i", 0.3571, 0.1391, 0.3794], ["C", "2i", 0.3931, 0.2267, 0.0761], ["C", "2i", 0.406, 0.7275, 0.0883], ["C", "2i", 0.4452, 0.7193, 0.9778], ["C", "2i", 0.4726, 0.2127, 0.8559], ["H", "2i", 0.0107, 0.978, 0.345], ["H", "2i", 0.0412, 0.8297, 0.7275], ["H", "2i", 0.0791, 0.5665, 0.9177], ["H", "2i", 0.1325, 0.5999, 0.0436], ["H", "2i", 0.1483, 0.1193, 0.0628], ["H", "2i", 0.1918, 0.0287, 0.2453], ["H", "2i", 0.2504, 0.3011, 0.5476], ["H", "2i", 0.2405, 0.8019, 0.5735], ["H", "2i", 0.272, 0.5415, 0.7511], ["H", "2i", 0.2825, 0.6856, 0.133], ["H", "2i", 0.3295, 0.5359, 0.2793], ["H", "2i", 0.3619, 0.2373, 0.1615], ["H", "2i", 0.401, 0.2582, 0.387], ["H", "2i", 0.4081, 0.052, 0.442], ["H", "2i", 0.4316, 0.0834, 0.3032], ["H", "2i", 0.4597, 0.6597, 0.4187], ["H", "2i", 0.5001, 0.2096, 0.7702], ["O", "2i", 0.047, 0.5007, 0.1862], ["O", "2i", 0.2283, 0.4761, 0.6961], ["O", "2i", 0.366, 0.6472, 0.8152], ["N", "2i", 0.1473, 0.1689, 0.3834], ["N", "2i", 0.1641, 0.6062, 0.9638], ["Cl", "2i", 0.1651, 0.078, 0.8423]], "relaxed_in": "r²SCAN+rVV10", "starting_structure": "a measured one from the Crystallography Open Database"}, "values": {"sites": {"C1": {"Vzz_1e21_V_per_m2": -2.57, "asymmetry": 0.72}, "C2": {"Vzz_1e21_V_per_m2": 2.13, "asymmetry": 0.79}, "C3": {"Vzz_1e21_V_per_m2": 3.81, "asymmetry": 0.82}, "C4": {"Vzz_1e21_V_per_m2": 2.85, "asymmetry": 0.08}, "C5": {"Vzz_1e21_V_per_m2": 2.06, "asymmetry": 0.18}, "C6": {"Vzz_1e21_V_per_m2": 2.12, "asymmetry": 0.36}, "C7": {"Vzz_1e21_V_per_m2": 2.47, "asymmetry": 0.14}, "C8": {"Vzz_1e21_V_per_m2": 2.52, "asymmetry": 0.29}, "C9": {"Vzz_1e21_V_per_m2": 3.07, "asymmetry": 0.1}, "C10": {"Vzz_1e21_V_per_m2": -3.77, "asymmetry": 0.52}, "C11": {"Vzz_1e21_V_per_m2": 3.69, "asymmetry": 0.4}, "C12": {"Vzz_1e21_V_per_m2": 2.81, "asymmetry": 0.15}, "C13": {"Vzz_1e21_V_per_m2": 3.49, "asymmetry": 0.09}, "C14": {"Vzz_1e21_V_per_m2": 3.18, "asymmetry": 0.03}, "C15": {"Vzz_1e21_V_per_m2": 2.03, "asymmetry": 0.62}, "C16": {"Vzz_1e21_V_per_m2": 2.45, "asymmetry": 0.27}, "H1": {"Vzz_1e21_V_per_m2": 2.62, "asymmetry": 0.07, "isotope": "2H", "quadrupole_coupling_size_MHz": 0.181, "highest_NQR_line_MHz": 0.139}, "H2": {"Vzz_1e21_V_per_m2": 2.66, "asymmetry": 0.07, "isotope": "2H", "quadrupole_coupling_size_MHz": 0.184, "highest_NQR_line_MHz": 0.141}, "H3": {"Vzz_1e21_V_per_m2": 3.05, "asymmetry": 0.19, "isotope": "2H", "quadrupole_coupling_size_MHz": 0.211, "highest_NQR_line_MHz": 0.168}, "H4": {"Vzz_1e21_V_per_m2": 3.46, "asymmetry": 0.19, "isotope": "2H", "quadrupole_coupling_size_MHz": 0.239, "highest_NQR_line_MHz": 0.19}, "H5": {"Vzz_1e21_V_per_m2": 2.88, "asymmetry": 0.07, "isotope": "2H", "quadrupole_coupling_size_MHz": 0.199, "highest_NQR_line_MHz": 0.153}, "H6": {"Vzz_1e21_V_per_m2": 2.8, "asymmetry": 0.09, "isotope": "2H", "quadrupole_coupling_size_MHz": 0.193, "highest_NQR_line_MHz": 0.149}, "H7": {"Vzz_1e21_V_per_m2": 2.98, "asymmetry": 0.09, "isotope": "2H", "quadrupole_coupling_size_MHz": 0.206, "highest_NQR_line_MHz": 0.159}, "H8": {"Vzz_1e21_V_per_m2": 2.92, "asymmetry": 0.09, "isotope": "2H", "quadrupole_coupling_size_MHz": 0.202, "highest_NQR_line_MHz": 0.156}, "H9": {"Vzz_1e21_V_per_m2": 1.97, "asymmetry": 0.16, "isotope": "2H", "quadrupole_coupling_size_MHz": 0.136, "highest_NQR_line_MHz": 0.107}, "H10": {"Vzz_1e21_V_per_m2": 2.77, "asymmetry": 0.09, "isotope": "2H", "quadrupole_coupling_size_MHz": 0.192, "highest_NQR_line_MHz": 0.148}, "H11": {"Vzz_1e21_V_per_m2": 2.83, "asymmetry": 0.06, "isotope": "2H", "quadrupole_coupling_size_MHz": 0.196, "highest_NQR_line_MHz": 0.15}, "H12": {"Vzz_1e21_V_per_m2": 2.88, "asymmetry": 0.04, "isotope": "2H", "quadrupole_coupling_size_MHz": 0.199, "highest_NQR_line_MHz": 0.151}, "H13": {"Vzz_1e21_V_per_m2": 2.69, "asymmetry": 0.06, "isotope": "2H", "quadrupole_coupling_size_MHz": 0.186, "highest_NQR_line_MHz": 0.142}, "H14": {"Vzz_1e21_V_per_m2": 2.68, "asymmetry": 0.06, "isotope": "2H", "quadrupole_coupling_size_MHz": 0.185, "highest_NQR_line_MHz": 0.142}, "H15": {"Vzz_1e21_V_per_m2": 2.81, "asymmetry": 0.08, "isotope": "2H", "quadrupole_coupling_size_MHz": 0.194, "highest_NQR_line_MHz": 0.15}, "H16": {"Vzz_1e21_V_per_m2": 2.86, "asymmetry": 0.06, "isotope": "2H", "quadrupole_coupling_size_MHz": 0.198, "highest_NQR_line_MHz": 0.151}, "H17": {"Vzz_1e21_V_per_m2": 2.86, "asymmetry": 0.06, "isotope": "2H", "quadrupole_coupling_size_MHz": 0.198, "highest_NQR_line_MHz": 0.151}, "O1": {"Vzz_1e21_V_per_m2": -13.6, "asymmetry": 0.36, "isotope": "17O", "quadrupole_coupling_size_MHz": 8.4, "highest_NQR_line_MHz": 2.46}, "O2": {"Vzz_1e21_V_per_m2": 12.4, "asymmetry": 0.2, "isotope": "17O", "quadrupole_coupling_size_MHz": 7.7, "highest_NQR_line_MHz": 2.29}, "O3": {"Vzz_1e21_V_per_m2": -12.5, "asymmetry": 0.7, "isotope": "17O", "quadrupole_coupling_size_MHz": 7.71, "highest_NQR_line_MHz": 2.14}, "N1": {"Vzz_1e21_V_per_m2": -11.3, "asymmetry": 0.04, "isotope": "14N", "quadrupole_coupling_size_MHz": 5.57, "highest_NQR_line_MHz": 4.24}, "N2": {"Vzz_1e21_V_per_m2": -6.41, "asymmetry": 0.26, "isotope": "14N", "quadrupole_coupling_size_MHz": 3.17, "highest_NQR_line_MHz": 2.58}, "Cl": {"Vzz_1e21_V_per_m2": 34.5, "asymmetry": 0.11, "Vzz_axis": "towards a neighbouring C", "isotope": "35Cl", "quadrupole_coupling_size_MHz": 68.1, "highest_NQR_line_MHz": 34.1}}}, "ground_state": {"method": "r²SCAN+rVV10", "program": "dft", "energy_above_hull_meV_per_atom": 191, "magnetic_order": "none"}, "notes_on_the_results": {"notes": ["By Löwdin's projections, Cl's p orbital along the axis of Vzz holds 1.28 electrons, and the two across it 1.93 each on average. These counts move charge from anions to cations, so they compare only between sites with like neighbours, and to about 0.03 electron. In our tests such counts followed large changes of a gradient, but not always those of about 10%.", "Where the asymmetry is near 1, Vzz's sign and axis say little.", "The remaining notes are on the crystal's structure and ground state.", "Its volume ends 6% smaller than in the measured structure from which it began. The calculation leaves out thermal and zero-point expansion."]}, "run_times": {"this_property": ["r²SCAN+rVV10 single point with electric field gradients (78 atoms, 60 k-points): 19 s on 16 vCPUs (AMD EPYC).", "r²SCAN+rVV10 single point (78 atoms, 60 k-points): 98 s on 16 vCPUs (Intel Xeon).", "Together these used 31 vCPU-minutes."]}}